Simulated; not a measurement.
{"formula": "CrFeSi2", "space_group": "P2_1", "property": "relaxed structure and formation energy", "method": {"name": "r²SCAN", "program": "dft", "known_error": "On magnetic metals in our tests, it missed measured formation enthalpies by 0.08 eV per atom and volumes by 2% on average. Its competing phases and elements may have used any of our builds. Put on one zero, their energies agreed within 0.13 meV per atom in nine of ten, but about one magnetic run in fifty ended in another state."}, "notes": ["A learned potential took the relaxation's first steps, and DFT finished it. No distortion of lower symmetry was looked for, except any that an order of spins or orbitals brings, so the crystal may be unstable against one.", "The hull is built from a list of measured and predicted phases of these elements, in the same method. Most of those were relaxed by a learned potential and then loosely by DFT, which in a few left the potential's cell as it was.", "In our tests the cohesive energies of 22 transition metals missed by 0.4 eV per atom on average, and a compound carries its elements' errors in proportion.", "A label such as Si1 counts that element's sites, in the structure's order.", "Our list of phases has no other structure of this formula, so none was compared.", "The relaxed crystal is itself among the listed phases, one from the Materials Project.", "r²SCAN puts the magnetic metals Cr, Fe and Co too low in energy beside many of their compounds, so one that has been made can seem unstable, most of all where that element is among its competing phases. In our tests, the formation energies of CoSb, Co₂P, Zr₂Co, HfCo₂, FeGe, FeSi and Cr₃Si lay about 0.1 to 0.2 eV per atom above measured ones, but those of Pt's alloys with Cr or Fe (CrPt₃, FePt, FePt₃ and Fe₃Pt) lay about as far below.", "r²SCAN can give a metal moments that are too large, or that the real one lacks, and can choose the wrong order."], "caution": "Some of these results are doubtful; see the notes after them.", "values": {"formation_energy_eV_per_atom": -0.21, "energy_above_hull_meV_per_atom": 47, "cohesive_energy_eV_per_atom": 4.58, "band_gap_eV": 0.0, "states_at_fermi_level_per_eV_per_atom": 0.23, "unenhanced_sommerfeld_coefficient_mJ_per_K2_per_mol_of_atoms": 0.55, "density_g_per_cm3": 5.87, "volume_Å3_per_atom": 11.6, "magnetic_order": "antiferromagnetic", "kind_of_order_is_decided_in_this_method": false, "net_moment_μB_per_formula_unit": 0.0, "dimensions_of_bonding": 3, "is_polar": true, "nearest_neighbours_Å": {"Fe–Si": 2.24, "Cr–Si": 2.35}, "neighbours": {"Cr": "7 Si at 2.35 to 2.53 Å, 4 Fe at 2.72 to 2.81 Å and 2 Cr at 2.79 Å", "Fe": "7 Si at 2.24 to 2.54 Å, 4 Cr at 2.72 to 2.81 Å and 2 Fe at 2.83 Å", "Si1": "3 Cr (1 at 2.35, 1 at 2.40 and 1 at 2.50 Å), 4 Fe at 2.36 to 2.54 Å and 6 Si at 2.74 to 2.84 Å", "Si2": "3 Fe (1 at 2.24, 1 at 2.40 and 1 at 2.52 Å), 4 Cr at 2.35 to 2.53 Å and 6 Si at 2.74 to 2.88 Å"}, "lowest_mixture_of_other_formulas": [{"formula": "FeSi", "space_group": "P2_13", "share_of_atoms": 0.5, "formation_energy_eV_per_atom": -0.276, "structure_is_from": "the Materials Project"}, {"formula": "Cr5Si3", "space_group": "P6_3/mcm", "share_of_atoms": 0.286, "formation_energy_eV_per_atom": -0.216, "structure_is_by_analogy": true}, {"formula": "CrSi2", "space_group": "I4/mmm", "share_of_atoms": 0.214, "formation_energy_eV_per_atom": -0.267, "structure_is_from": "the Materials Project"}], "energy_above_that_mixture_meV_per_atom": 47}, "structure": {"cell": {"a": 4.489, "b": 4.58, "c": 4.513, "beta": 90.64}, "sites": [["Cr", "2a", 0.1421, 0, 0.106], ["Fe", "2a", 0.3618, 0.7258, 0.6204], ["Si", "2a", 0.1612, 0.207, 0.5946], ["Si", "2a", 0.3386, 0.5131, 0.1053]], "relaxed_in": "r²SCAN", "before_relaxation": {"source": "a calculated one from the Materials Project", "space_group": "P2_1", "cell": {"a": 4.533, "b": 4.5, "c": 4.542, "beta": 90.88}, "sites": [["Cr", "2a", 0.1301, 0, 0.1056], ["Fe", "2a", 0.3588, 0.7247, 0.6142], ["Si", "2a", 0.1639, 0.2081, 0.591], ["Si", "2a", 0.355, 0.5173, 0.0982]]}}, "notes_on_the_results": {"notes": ["The states at the Fermi level are averaged over about 0.1 eV. Its bands overlap so little that this average may be what gives it most of them, so they and the Sommerfeld coefficient are only rough.", "The formation energy is relative to antiferromagnetic bcc Cr, ferromagnetic bcc Fe and diamond Si.", "The Cr₅Si₃ in the mixture lies 29 meV per atom below a measured form, which is in space group I4/mcm (COD 1527284).", "The CrSi₂ in the mixture lies 21 meV per atom below a measured form, which is in space group P6_422 (COD 1532201).", "The magnetic order is undecided, since the lowest states are too close to rank with confidence.", "It has no gap, as the valence and conduction bands overlap, by at least 0.06 eV."]}, "run_times": {"relaxation_and_ground_state": ["The learned potential PET-OMat, first guess at the structure, which DFT may not use (8 atoms): 8 s on 4 vCPUs (Intel Xeon).", "r²SCAN single point, 11 runs (8 atoms): from 11 s (360 k-points, light settings) to 88 s (896 k-points, spin-polarised) on 4 vCPUs, summing to 6.0 min.", "r²SCAN single point, 24 runs (spin-polarised): from 9 s (8 atoms, 320 k-points, light settings) to 58 s (16 atoms, 8×8×8 k-mesh) on 16 vCPUs, summing to 8.3 min.", "r²SCAN relaxation (8 atoms, 392 k-points, spin-polarised, 8 steps): 2.3 min on 4 vCPUs (Intel Xeon Platinum 8488C).", "r²SCAN relaxation, 7 runs (spin-polarised): from 23 s (8 atoms, 360 k-points, 7 steps) to 76 s (16 atoms, 192 k-points, 9 steps) on 16 vCPUs (AMD EPYC), summing to 4.9 min.", "r²SCAN single point with band energies, 2 runs (16 atoms, 512 k-points, spin-polarised): 38 s (bands at 29 k-points) and 91 s (bands at 344 k-points) on 16 vCPUs (AMD EPYC).", "Together these used 4.7 vCPU-hours."]}}